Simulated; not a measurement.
{"formula": "La2WO6", "space_group": "P2_12_12_1", "property": "elastic stiffness", "method": {"name": "r²SCAN, from the stresses under strains of about 1% with the atoms relaxed, at 0 K", "program": "dft", "known_error": "In our tests of r²SCAN on semiconductors and insulators without moments, the bulk modulus was typically 6% from the measured one (167 crystals), and the shear modulus 4%, mostly too high (57)."}, "notes": ["The constants are the independent ones, in Voigt's notation, with x along a and y in the plane of a and b.", "The first three moduli are a polycrystal's, as Hill's means of Reuss's and Voigt's bounds, and they give the sound speeds and the Debye temperature. The hydrostatic bulk modulus is a single crystal's, in the limit of zero pressure. The minimum conductivity is Cahill's estimate of what vibrations alone would carry in the same solid fully disordered, at high temperature, and isn't the crystal's.", "An elastically stable crystal can still have unstable vibrations.", "The values leave out spin–orbit coupling.", "The remaining notes are on the crystal's structure and ground state.", "In a wide-gap oxide of Ti, V, Nb, Ta, Mo or W, the gap in r²SCAN is typically 0 to 15% below the measured edge of absorption, by our tests."], "caution": "The crystal's structure or ground state is in some doubt; see the notes after the results.", "structure": {"cell": {"a": 7.517, "b": 10.39, "c": 12.809}, "sites": [["La", "4a", 0.02, 0.2229, 0.4131], ["La", "4a", 0.0676, 0.0844, 0.9154], ["La", "4a", 0.2367, 0.0476, 0.1739], ["La", "4a", 0.2387, 0.5544, 0.3657], ["W", "4a", 0.0353, 0.3778, 0.1308], ["W", "4a", 0.051, 0.7287, 0.819], ["O", "4a", 0.0011, 0.2928, 0.8162], ["O", "4a", 0.0227, 0.5576, 0.7701], ["O", "4a", 0.0256, 0.2033, 0.081], ["O", "4a", 0.0286, 0.9433, 0.0704], ["O", "4a", 0.0496, 0.5451, 0.2069], ["O", "4a", 0.0986, 0.9474, 0.4814], ["O", "4a", 0.1514, 0.2485, 0.6107], ["O", "4a", 0.1746, 0.6571, 0.9351], ["O", "4a", 0.1747, 0.3042, 0.2485], ["O", "4a", 0.1768, 0.8821, 0.8505], ["O", "4a", 0.1788, 0.8518, 0.2943], ["O", "4a", 0.2509, 0.5897, 0.5556]], "relaxed_in": "r²SCAN", "starting_structure": "a calculated one from the Materials Project"}, "values": {"bulk_modulus_GPa": 130, "shear_modulus_GPa": 46.9, "young_modulus_GPa": 126, "poisson_ratio": 0.34, "elastically_stable": true, "elastic_constants_GPa": {"C11": 224, "C12": 97.2, "C13": 98.9, "C22": 157, "C23": 96.0, "C33": 223, "C44": 39.2, "C55": 51.7, "C66": 43.7}, "density_g_per_cm3": 7.4, "hydrostatic_bulk_modulus_GPa": 128, "bulk_modulus_bounds_GPa": [128, 132], "shear_modulus_bounds_GPa": [46.1, 47.7], "universal_anisotropy_index": 0.21, "bulk_over_shear_modulus": 2.77, "young_moduli_along_x_y_z_GPa": [155, 99.4, 154], "linear_compressibilities_along_x_y_z_per_TPa": [1.86, 4.03, 1.93], "longitudinal_sound_speed_km_per_s": 5.1, "transverse_sound_speed_km_per_s": 2.52, "mean_sound_speed_km_per_s": 2.83, "debye_temperature_K": 350, "minimum_lattice_thermal_conductivity_W_per_m_K": 0.98}, "ground_state": {"method": "r²SCAN", "program": "dft", "energy_above_hull_meV_per_atom": 7, "magnetic_order": "none"}, "notes_on_the_results": {"notes": ["The remaining notes are on the crystal's structure and ground state.", "The crystal lies 7 meV per atom above another structure of this formula, one from the Materials Project in space group P2_12_12_1 too but with its atoms arranged differently."]}, "run_times": {"this_property": ["r²SCAN relaxation in a fixed cell for the elastic constants, 6 runs (72 atoms, 24 k-points): from 52 s (3 steps) to 3.6 min (7 steps) on 16 vCPUs, summing to 15 min.", "r²SCAN relaxation in a fixed cell for the elastic constants (72 atoms, 24 k-points, 7 steps): 8 s on one H100 GPU.", "Together these used 4.1 vCPU-hours and 8 s of an H100."]}}